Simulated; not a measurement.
{"material": "Au₃Cu on ZnO(0001)", "family": "contacts to zinc oxide and gallium oxide", "design": {"semiconductor": "ZnO", "face": "(0001)", "contact": "Au3Cu"}, "name": "Au₃Cu on ZnO(0001)", "semiconductor": "ZnO", "semiconductor_face": "(0001)", "contact": "Au3Cu", "contact_structure": "relaxed from COD 1510492", "contact_space_group": "Pm-3m", "spin": "none, so any magnetic order is left out", "terminating_element": null, "segregated_element": null, "method": "Periodic cells of alternating semiconductor and contact, each with two interfaces and its own orientation of the contact, which takes the strain. The learned potential PET-MAD chose each cell's endings and arrangement. Our DFT code then relaxed all but the semiconductor's middle in r²SCAN (PAW, 480 eV). A barrier joins r²SCAN's Fermi level to the bulk's HSE06 band edges through the electrostatic potential in that middle, with spin–orbit coupling in the valence edge. It is the named face's, and the interface energy is the mean of that face's and the opposite one's. The interface energy is against the bulk semiconductor and the strained contact, whose strain energy is the learned potential's, at the chemical potentials given, which are in the middle of any range that is left free, and against the pure element for any added atoms. That with no reservoir has each cell at the potentials that favour it least, of those that the two crystals allow. A relaxation has settled once its forces are under 0.12 eV/Å and the next step promises under 0.03 eV, or once they are under 0.35 eV/Å and two steps have gained under 0.03 eV.", "check_against_measurements": {"summary": "This method failed its comparison with measurements on such contacts. Against published electron barriers of 28 contacts on ZnO and β-Ga₂O₃, it was 0.57 eV off (root mean square), and 0.28 eV too low on average. The difference between two contacts was 0.75 eV off, which is worse than the 0.25 eV of predicting none, as it makes barriers vary with the metal far more than measured ones do. Compounds and interface energies are unchecked. That comparison came before the search was made to favour stoichiometric faces, and a rerun of most of its cases was still worse than predicting none. The calculated gaps of ZnO and β-Ga₂O₃ are only 2.50 and 4.19 eV, against a measured 3.35 (as quoted in Allen's thesis, University of Canterbury, 2008) and 4.88 (as quoted by Mock et al., Physical Review B 96, 245205, 2017), so hole barriers are probably too low. So these values are this method's, and aren't known to be a real contact's.", "properties": {}}, "notes": ["on this polar face the barrier is rough, as the potential's slope in the semiconductor's middle is followed in a straight line to the face", "every interface is clean and at 0 K; the search lets the outer 3 to 4 Å of each crystal mix, which for a reactive metal can take up most or all of the contact, as that may be only 11 Å thick", "the search is short and can miss the lowest arrangement, and the barriers have no image lowering or band bending", "the k-mesh is shifted to leave out the zone's centre, so states at a band's very edge aren't sampled; a negative barrier means that the Fermi level lies in the band, and its size is rough", "VASP supplied the band edges' small steps from the k-mesh to the true extrema, and the spin–orbit shift", "in choosing the cells, any more or less O than a stoichiometric face has was priced at whichever end of the semiconductor's range of chemical potentials favours it least", "the search could add or remove outer atoms, so the element that meets the contact needn't be the one that usually ends this face"], "caution": "Some of these results are doubtful; see the notes after them.", "electron_barrier_eV": 0.41, "hole_barrier_eV": 2.09, "hse06_band_gap_eV": 2.5, "interface_energy_J_per_m2": 0.95, "interface_energy_with_no_reservoir_J_per_m2": 0.95, "values_are": "means over the cells", "cells_without_a_result": 0, "barrier_standard_error_eV": 0.19, "barrier_standard_error_is": "from the 0.27 eV by which such a contact's cells usually scatter", "chemical_potentials_against_the_elements_eV": {"Zn": -1.64, "O": -1.64, "Au": -0.01, "Cu": -0.05}, "cells": [{"contact_face": "(111)", "contact_strains_percent": [-1.1, -1.1], "area_angstrom2": 27.3, "formula": "Au18Cu6O27Zn27", "electron_barrier_eV": 0.36, "hole_barrier_eV": 2.14, "interface_energy_J_per_m2": 0.96, "rough_electron_barrier_at_the_opposite_face_eV": 1.02, "k_mesh": [6, 6, 1], "largest_force_eV_per_angstrom": 0.106, "relaxation_settled": true, "thickest_mixed_layer_angstrom": 0.0, "contact_atoms": 24, "contact_atoms_over_3.6_angstrom_from_the_semiconductors": 16, "structure_from_the_learned_potential": {"lattice_angstrom": [[0.0, 5.61, 0.0], [-4.858, -2.805, 0.0], [-0.301, -1.093, 37.924]], "species": ["Au", "Cu", "Au", "Au", "Au", "Au", "Cu", "Cu", "O", "O", "O", "Zn", "Zn", "Zn", "O", "O", "O", "Zn", "Zn", "Zn", "O", "O", "O", "Zn", "Zn", "Zn", "O", "O", "O", "Zn", "Zn", "Zn", "O", "O", "O", "Zn", "Zn", "Zn", "O", "O", "O", "Zn", "Zn", "Zn", "O", "O", "O", "Zn", "Zn", "Zn", "O", "O", "O", "Zn", "Zn", "Zn", "O", "O", "O", "Zn", "Zn", "Zn", "Au", "Au", "Au", "Au", "Au", "Au", "Cu", "Au", "Cu", "Au", "Au", "Au", "Cu", "Au", "Au", "Au"], "cartesian_positions_angstrom": [[-4.616, 2.852, -15.369], [-2.077, 1.503, -15.2], [-2.177, 4.276, -14.902], [-4.599, 0.073, -14.916], [-3.437, 2.007, -13.044], [-0.965, 0.572, -12.919], [-1.152, 3.248, -12.66], [-3.392, -0.617, -12.619], [-1.576, 2.85, -10.76], [-3.258, -0.056, -10.732], [-0.022, 0.013, -10.676], [-3.228, 1.867, -10.208], [-0.019, 1.858, -10.061], [-1.616, -0.921, -10.064], [-3.229, 1.868, -8.201], [-0.004, 1.875, -8.098], [-1.623, -0.934, -8.1], [-4.838, 2.794, -7.524], [-3.241, 0.02, -7.509], [-1.638, 2.799, -7.503], [-3.239, 0.006, -5.53], [0.005, -0.002, -5.539], [-1.624, 2.805, -5.526], [-0.0, 1.868, -4.914], [-1.618, 4.677, -4.914], [-3.241, 1.87, -4.903], [0.0, 1.87, -2.929], [-1.619, 4.675, -2.929], [-3.239, 1.87, -2.929], [-3.239, 0.0, -2.296], [0.0, 0.0, -2.296], [-1.619, 2.805, -2.296], [-3.239, 0.0, -0.316], [0.0, 0.0, -0.316], [-1.619, 2.805, -0.316], [0.0, 1.87, 0.316], [-1.619, 4.675, 0.316], [-3.239, 1.87, 0.316], [0.0, 1.87, 2.296], [-1.619, 4.675, 2.296], [-3.239, 1.87, 2.296], [-3.239, 0.0, 2.929], [0.0, 0.0, 2.929], [-1.619, 2.805, 2.929], [-3.24, 0.001, 4.913], [0.0, -0.001, 4.912], [-1.622, 2.804, 4.914], [-0.002, 1.868, 5.521], [-1.621, 4.674, 5.52], [-3.241, 1.868, 5.535], [-1.62, -0.936, 7.508], [-4.86, -0.938, 7.51], [-3.243, 1.867, 7.53], [-1.615, 2.808, 8.115], [-3.24, -0.012, 8.119], [-0.011, 0.002, 8.122], [-1.615, 2.809, 10.107], [-3.24, -0.02, 10.113], [-0.017, 0.004, 10.119], [-3.242, 1.864, 10.679], [-4.864, -0.938, 10.805], [-1.625, 4.67, 10.824], [-0.779, 3.27, 13.103], [-0.816, 0.465, 13.199], [-3.22, -0.953, 13.192], [-3.22, 1.854, 13.289], [-4.84, -0.93, 15.681], [-4.846, 1.892, 15.734], [-2.415, 0.474, 15.703], [-2.427, 3.288, 15.718], [-4.033, -2.336, 18.067], [-4.031, 0.449, 18.086], [-1.614, -0.945, 18.095], [-1.606, 1.859, 18.051], [-0.8, 3.254, 20.374], [-0.774, 0.515, 20.41], [-3.181, 1.901, 20.423], [-3.213, -0.926, 20.533]]}, "structure_relaxed_in_r2scan": {"lattice_angstrom": [[0.0, 5.61, 0.0], [-4.858, -2.805, 0.0], [-0.329, -1.142, 37.908]], "species": ["Au", "Cu", "Au", "Au", "Au", "Au", "Cu", "Cu", "O", "O", "O", "Zn", "Zn", "Zn", "O", "O", "O", "Zn", "Zn", "Zn", "O", "O", "O", "Zn", "Zn", "Zn", "O", "O", "O", "Zn", "Zn", "Zn", "O", "O", "O", "Zn", "Zn", "Zn", "O", "O", "O", "Zn", "Zn", "Zn", "O", "O", "O", "Zn", "Zn", "Zn", "O", "O", "O", "Zn", "Zn", "Zn", "O", "O", "O", "Zn", "Zn", "Zn", "Au", "Au", "Au", "Au", "Au", "Au", "Cu", "Au", "Cu", "Au", "Au", "Au", "Cu", "Au", "Au", "Au"], "cartesian_positions_angstrom": [[-4.67, 2.752, -15.442], [-2.087, 1.452, -15.248], [-2.22, 4.204, -14.858], [-4.627, -0.004, -14.873], [-3.414, 2.013, -13.092], [-0.944, 0.592, -12.977], [-1.139, 3.256, -12.614], [-3.37, -0.594, -12.591], [-1.57, 2.863, -10.735], [-3.252, -0.047, -10.715], [-0.021, 0.023, -10.659], [-3.231, 1.882, -10.226], [-0.014, 1.864, -10.058], [-1.608, -0.905, -10.055], [-3.225, 1.87, -8.2], [-0.001, 1.88, -8.086], [-1.623, -0.932, -8.085], [-4.832, 2.796, -7.528], [-3.239, 0.027, -7.508], [-1.637, 2.8, -7.504], [-3.238, 0.007, -5.524], [0.008, -0.002, -5.538], [-1.622, 2.804, -5.521], [0.002, 1.868, -4.917], [-1.616, 4.679, -4.917], [-3.239, 1.872, -4.904], [0.0, 1.87, -2.929], [-1.619, 4.675, -2.929], [-3.239, 1.87, -2.929], [-3.239, 0.0, -2.296], [0.0, 0.0, -2.296], [-1.619, 2.805, -2.296], [-3.239, 0.0, -0.316], [0.0, 0.0, -0.316], [-1.619, 2.805, -0.316], [0.0, 1.87, 0.316], [-1.619, 4.675, 0.316], [-3.239, 1.87, 0.316], [0.0, 1.87, 2.296], [-1.619, 4.675, 2.296], [-3.239, 1.87, 2.296], [-3.239, 0.0, 2.929], [0.0, 0.0, 2.929], [-1.619, 2.805, 2.929], [-3.24, 0.002, 4.908], [0.001, -0.002, 4.908], [-1.623, 2.802, 4.909], [-0.001, 1.869, 5.528], [-1.62, 4.674, 5.527], [-3.24, 1.869, 5.546], [-1.62, -0.935, 7.502], [-4.86, -0.937, 7.503], [-3.242, 1.868, 7.528], [-1.612, 2.81, 8.137], [-3.24, -0.014, 8.14], [-0.013, 0.005, 8.143], [-1.611, 2.812, 10.115], [-3.238, -0.018, 10.12], [-0.015, 0.009, 10.125], [-3.241, 1.868, 10.692], [-4.859, -0.935, 10.853], [-1.622, 4.677, 10.86], [-0.759, 3.302, 13.094], [-0.799, 0.494, 13.201], [-3.201, -0.928, 13.198], [-3.204, 1.88, 13.312], [-4.835, -0.905, 15.67], [-4.842, 1.92, 15.737], [-2.412, 0.489, 15.704], [-2.424, 3.31, 15.716], [-4.036, -2.343, 18.07], [-4.033, 0.444, 18.057], [-1.624, -0.952, 18.076], [-1.611, 1.848, 18.018], [-0.812, 3.218, 20.266], [-0.782, 0.494, 20.373], [-3.19, 1.879, 20.394], [-3.227, -0.955, 20.511]]}}, {"contact_face": "(100)", "contact_strains_percent": [-1.1, -4.8], "area_angstrom2": 45.4, "formula": "Au35Cu12O45Zn45", "electron_barrier_eV": 0.46, "hole_barrier_eV": 2.04, "interface_energy_J_per_m2": 0.94, "rough_electron_barrier_at_the_opposite_face_eV": 0.74, "k_mesh": [6, 4, 1], "largest_force_eV_per_angstrom": 0.077, "relaxation_settled": true, "thickest_mixed_layer_angstrom": 0.0, "contact_atoms": 47, "contact_atoms_over_3.6_angstrom_from_the_semiconductors": 36, "structure_from_the_learned_potential": {"lattice_angstrom": [[0.0, 5.61, 0.0], [-8.097, -2.805, 0.0], [1.7, 2.057, 40.474]], "species": ["Au", "Au", "Au", "Au", "Au", "Au", "Cu", "Cu", "Cu", "Au", "Au", "O", "O", "O", "O", "O", "Zn", "Zn", "Zn", "Zn", "Zn", "O", "O", "O", "O", "O", "Zn", "Zn", "Zn", "Zn", "Zn", "O", "O", "O", "O", "O", "Zn", "Zn", "Zn", "Zn", "Zn", "O", "O", "O", "O", "O", "Zn", "Zn", "Zn", "Zn", "Zn", "O", "O", "O", "O", "O", "Zn", "Zn", "Zn", "Zn", "Zn", "O", "O", "O", "O", "O", "Zn", "Zn", "Zn", "Zn", "Zn", "O", "O", "O", "O", "O", "Zn", "Zn", "Zn", "Zn", "Zn", "O", "O", "O", "O", "O", "Zn", "Zn", "Zn", "Zn", "Zn", "O", "O", "O", "O", "O", "Zn", "Zn", "Zn", "Zn", "Zn", "Au", "Au", "Au", "Au", "Au", "Au", "Au", "Au", "Au", "Cu", "Cu", "Cu", "Au", "Au", "Au", "Au", "Au", "Au", "Cu", "Au", "Cu", "Au", "Cu", "Au", "Au", "Au", "Au", "Au", "Au", "Au", "Cu", "Au", "Cu", "Au", "Cu", "Au"], "cartesian_positions_angstrom": [[-7.289, -1.381, -14.794], [-7.287, 1.423, -14.788], [-4.578, -1.388, -14.661], [-1.902, 4.227, -14.66], [-4.576, 1.423, -14.653], [-1.901, 1.428, -14.649], [-3.236, -0.006, -12.733], [-0.815, 2.84, -12.66], [-5.657, 2.829, -12.658], [-6.082, 0.02, -12.666], [-0.384, 0.029, -12.666], [-1.573, 2.806, -10.839], [-4.9, 2.805, -10.837], [-3.237, -0.01, -10.806], [-6.466, 0.005, -10.518], [-0.008, 5.614, -10.517], [-3.236, 1.892, -10.275], [-4.812, -0.978, -10.116], [-1.662, 4.632, -10.116], [-0.025, 1.893, -10.028], [-6.449, 1.893, -10.027], [-3.237, 1.881, -8.253], [-4.835, -0.944, -8.138], [-1.639, 4.666, -8.138], [-0.014, 1.876, -8.064], [-6.461, 1.876, -8.064], [-6.46, -0.015, -7.504], [-0.016, 5.595, -7.504], [-3.238, 0.037, -7.537], [-4.821, 2.802, -7.505], [-1.655, 2.802, -7.504], [-6.472, -0.003, -5.522], [-3.238, 0.01, -5.555], [-4.848, 2.806, -5.53], [-0.005, -0.003, -5.522], [-1.629, 2.806, -5.53], [-0.001, 1.871, -4.914], [-4.851, -0.933, -4.91], [-6.476, 1.871, -4.914], [-1.627, 4.677, -4.91], [-3.239, 1.866, -4.899], [0.0, 1.87, -2.929], [-4.858, -0.935, -2.929], [-6.478, 1.87, -2.929], [-1.619, 4.675, -2.929], [-3.239, 1.87, -2.929], [-6.478, 0.0, -2.296], [-3.239, 0.0, -2.296], [-4.858, 2.805, -2.296], [0.0, 0.0, -2.296], [-1.619, 2.805, -2.296], [-6.478, 0.0, -0.316], [-3.239, 0.0, -0.316], [-4.858, 2.805, -0.316], [0.0, 0.0, -0.316], [-1.619, 2.805, -0.316], [0.0, 1.87, 0.316], [-4.858, -0.935, 0.316], [-6.478, 1.87, 0.316], [-1.619, 4.675, 0.316], [-3.239, 1.87, 0.316], [0.0, 1.87, 2.296], [-4.858, -0.935, 2.296], [-6.478, 1.87, 2.296], [-1.619, 4.675, 2.296], [-3.239, 1.87, 2.296], [-6.478, 0.0, 2.929], [-3.239, 0.0, 2.929], [-4.858, 2.805, 2.929], [0.0, 0.0, 2.929], [-1.619, 2.805, 2.929], [-6.479, -0.0, 4.913], [-3.24, 0.001, 4.911], [-4.858, 2.805, 4.912], [-0.001, 0.001, 4.911], [-1.62, 2.804, 4.913], [-0.002, 1.868, 5.53], [-4.858, -0.935, 5.526], [-6.48, 1.87, 5.525], [-1.621, 4.675, 5.523], [-3.24, 1.868, 5.529], [-1.62, 4.675, 7.51], [-6.483, 1.871, 7.513], [-4.855, -0.935, 7.515], [-3.242, 1.866, 7.52], [-8.098, -0.939, 7.521], [-6.476, 0.001, 8.112], [-4.865, 2.804, 8.116], [-1.623, 2.808, 8.114], [-3.235, -0.004, 8.127], [-0.006, 5.604, 8.129], [-6.475, -0.0, 10.104], [-4.869, 2.802, 10.109], [-1.624, 2.808, 10.104], [-3.231, -0.009, 10.123], [-0.011, 5.6, 10.126], [-8.099, -0.924, 10.748], [-3.247, 1.879, 10.76], [-4.854, -0.931, 10.784], [-6.49, 1.869, 10.803], [-1.621, 4.665, 10.854], [-0.18, 3.489, 13.053], [-2.887, 3.473, 13.072], [-5.571, 0.659, 13.09], [-5.591, 3.463, 13.109], [-2.873, 0.663, 13.141], [-0.19, 0.678, 13.155], [-6.935, -0.705, 15.236], [-4.224, 2.082, 15.236], [-1.532, 4.846, 15.239], [-4.237, -0.732, 15.214], [-6.925, 2.078, 15.215], [-1.531, 2.072, 15.223], [-0.185, 0.671, 17.329], [-5.582, 3.48, 17.328], [-5.581, 0.676, 17.332], [-2.881, 0.667, 17.332], [-2.883, 3.475, 17.341], [-0.184, 3.478, 17.343], [-6.936, 2.078, 19.436], [-6.946, -0.731, 19.437], [-4.234, -0.728, 19.437], [-4.222, 2.074, 19.437], [-1.536, 2.076, 19.453], [-1.535, 4.883, 19.453], [-0.191, 0.67, 21.565], [-5.584, 3.478, 21.514], [-5.585, 0.674, 21.514], [-2.882, 0.669, 21.566], [-2.882, 3.482, 21.563], [-0.19, 3.483, 21.564], [-6.946, 2.079, 23.651], [-6.934, -0.727, 23.62], [-4.227, -0.726, 23.65], [-4.238, 2.08, 23.619], [-1.538, 2.08, 23.688], [-1.538, 4.878, 23.707]]}, "structure_relaxed_in_r2scan": {"lattice_angstrom": [[0.0, 5.61, 0.0], [-8.097, -2.805, 0.0], [1.695, 2.059, 40.469]], "species": ["Au", "Au", "Au", "Au", "Au", "Au", "Cu", "Cu", "Cu", "Au", "Au", "O", "O", "O", "O", "O", "Zn", "Zn", "Zn", "Zn", "Zn", "O", "O", "O", "O", "O", "Zn", "Zn", "Zn", "Zn", "Zn", "O", "O", "O", "O", "O", "Zn", "Zn", "Zn", "Zn", "Zn", "O", "O", "O", "O", "O", "Zn", "Zn", "Zn", "Zn", "Zn", "O", "O", "O", "O", "O", "Zn", "Zn", "Zn", "Zn", "Zn", "O", "O", "O", "O", "O", "Zn", "Zn", "Zn", "Zn", "Zn", "O", "O", "O", "O", "O", "Zn", "Zn", "Zn", "Zn", "Zn", "O", "O", "O", "O", "O", "Zn", "Zn", "Zn", "Zn", "Zn", "O", "O", "O", "O", "O", "Zn", "Zn", "Zn", "Zn", "Zn", "Au", "Au", "Au", "Au", "Au", "Au", "Au", "Au", "Au", "Cu", "Cu", "Cu", "Au", "Au", "Au", "Au", "Au", "Au", "Cu", "Au", "Cu", "Au", "Cu", "Au", "Au", "Au", "Au", "Au", "Au", "Au", "Cu", "Au", "Cu", "Au", "Cu", "Au"], "cartesian_positions_angstrom": [[-7.287, -1.38, -14.794], [-7.286, 1.424, -14.786], [-4.579, -1.395, -14.649], [-1.899, 4.224, -14.653], [-4.575, 1.418, -14.638], [-1.899, 1.427, -14.632], [-3.237, -0.013, -12.744], [-0.834, 2.84, -12.65], [-5.64, 2.835, -12.65], [-6.109, 0.022, -12.679], [-0.364, 0.035, -12.679], [-1.572, 2.806, -10.828], [-4.903, 2.805, -10.828], [-3.237, -0.012, -10.811], [-6.464, 0.003, -10.516], [-0.011, 5.613, -10.516], [-3.237, 1.889, -10.286], [-4.812, -0.972, -10.116], [-1.662, 4.639, -10.116], [-0.021, 1.89, -10.028], [-6.453, 1.89, -10.028], [-3.238, 1.878, -8.254], [-4.836, -0.945, -8.134], [-1.64, 4.665, -8.134], [-0.014, 1.876, -8.06], [-6.462, 1.876, -8.06], [-6.459, -0.015, -7.504], [-0.017, 5.595, -7.504], [-3.238, 0.037, -7.536], [-4.82, 2.801, -7.506], [-1.656, 2.801, -7.506], [-6.471, -0.004, -5.519], [-3.238, 0.01, -5.552], [-4.847, 2.805, -5.53], [-0.005, -0.004, -5.519], [-1.63, 2.805, -5.529], [-0.001, 1.872, -4.914], [-4.85, -0.933, -4.91], [-6.475, 1.871, -4.915], [-1.627, 4.676, -4.91], [-3.238, 1.866, -4.898], [0.0, 1.87, -2.929], [-4.858, -0.935, -2.929], [-6.478, 1.87, -2.929], [-1.619, 4.675, -2.929], [-3.239, 1.87, -2.929], [-6.478, 0.0, -2.296], [-3.239, 0.0, -2.296], [-4.858, 2.805, -2.296], [0.0, 0.0, -2.296], [-1.619, 2.805, -2.296], [-6.478, 0.0, -0.316], [-3.239, 0.0, -0.316], [-4.858, 2.805, -0.316], [0.0, 0.0, -0.316], [-1.619, 2.805, -0.316], [0.0, 1.87, 0.316], [-4.858, -0.935, 0.316], [-6.478, 1.87, 0.316], [-1.619, 4.675, 0.316], [-3.239, 1.87, 0.316], [0.0, 1.87, 2.296], [-4.858, -0.935, 2.296], [-6.478, 1.87, 2.296], [-1.619, 4.675, 2.296], [-3.239, 1.87, 2.296], [-6.478, 0.0, 2.929], [-3.239, 0.0, 2.929], [-4.858, 2.805, 2.929], [0.0, 0.0, 2.929], [-1.619, 2.805, 2.929], [-6.48, -0.001, 4.906], [-3.241, 0.0, 4.904], [-4.86, 2.805, 4.906], [-0.002, 0.0, 4.903], [-1.622, 2.804, 4.907], [-0.002, 1.868, 5.537], [-4.859, -0.935, 5.535], [-6.481, 1.871, 5.532], [-1.622, 4.676, 5.531], [-3.242, 1.868, 5.537], [-1.624, 4.678, 7.507], [-6.487, 1.872, 7.508], [-4.858, -0.935, 7.512], [-3.249, 1.866, 7.515], [-8.1, -0.94, 7.515], [-6.478, 0.002, 8.133], [-4.87, 2.805, 8.14], [-1.626, 2.808, 8.126], [-3.24, -0.004, 8.149], [-0.008, 5.604, 8.151], [-6.479, -0.002, 10.107], [-4.876, 2.801, 10.116], [-1.628, 2.804, 10.099], [-3.238, -0.008, 10.132], [-0.014, 5.598, 10.133], [-8.101, -0.923, 10.766], [-3.251, 1.883, 10.778], [-4.861, -0.93, 10.821], [-6.493, 1.866, 10.847], [-1.624, 4.661, 10.865], [-0.184, 3.501, 13.023], [-2.897, 3.479, 13.049], [-5.57, 0.66, 13.097], [-5.602, 3.463, 13.11], [-2.874, 0.669, 13.148], [-0.196, 0.688, 13.16], [-6.941, -0.694, 15.235], [-4.232, 2.084, 15.235], [-1.536, 4.834, 15.228], [-4.244, -0.734, 15.206], [-6.929, 2.078, 15.206], [-1.537, 2.068, 15.218], [-0.19, 0.667, 17.322], [-5.589, 3.482, 17.332], [-5.586, 0.677, 17.336], [-2.884, 0.664, 17.326], [-2.889, 3.473, 17.338], [-0.192, 3.477, 17.344], [-6.938, 2.074, 19.439], [-6.956, -0.732, 19.44], [-4.239, -0.728, 19.439], [-4.222, 2.072, 19.44], [-1.541, 2.073, 19.456], [-1.541, 4.882, 19.456], [-0.194, 0.667, 21.574], [-5.59, 3.478, 21.521], [-5.59, 0.674, 21.519], [-2.888, 0.668, 21.571], [-2.89, 3.482, 21.571], [-0.194, 3.482, 21.567], [-6.953, 2.079, 23.667], [-6.946, -0.726, 23.625], [-4.229, -0.727, 23.666], [-4.236, 2.08, 23.625], [-1.543, 2.075, 23.702], [-1.542, 4.873, 23.711]]}}], "notes_on_the_results": {"notes": ["at electron barriers under 0.37 eV the Fermi level is inside r²SCAN's own conduction band, whose electrons may hold the barrier up"]}, "run_times": ["structure search with the learned potential PET-MAD, 2 runs (78 to 137 atoms): 410 to 565 s each on 16 vCPUs (AMD EPYC).", "r²SCAN relaxation in our DFT code, 2 runs (78 to 137 atoms): 88 to 419 s each on 16 vCPUs (AMD EPYC).", "r²SCAN single point in our DFT code (78 atoms): 294 s on 16 vCPUs (AMD EPYC).", "r²SCAN single point in our DFT code (137 atoms): 281 s on 16 vCPUs (AMD EPYC)."]}